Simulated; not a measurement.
{"property": "XPS core-level shifts at a defect", "host": "rock-salt MgO", "formula": "MgO", "space_group": "Fm-3m", "defect": "Au on a site of Mg", "symbol": "Au_Mg(-1)", "charge": -1, "series": ["Core-level shifts of the host's atoms around a guest on a site of Mg in rock-salt MgO"], "method": "Every value is calculated by DFT, and not measured, in the plane-wave PAW program VASP 6.6.1. The cell has 160 sites, on a lattice from r²SCAN in our DFT code, with one mean-value k-point, a cutoff of 410 eV and the PAW files Au, Mg_GW and O. The start is the lowest state of this charge in an earlier search of many sites, shapes and spins, in r²SCAN and HSE06. Its relaxation is in the meta-GGA r²SCAN, as a closed shell. That state's bonds, charges and core levels are used to choose at most three atoms, within 5.5 Å of the defect. On that structure, r²SCAN, the screened hybrid HSE06 and the GGA PBEsol give each one's binding energy as the difference of two total energies (ΔSCF), without and with a whole core hole. Its electron leaves the cell, the valence electrons relax, and the atoms and the other core electrons are held. The hole has no spin, and there is no spin–orbit coupling. Such an energy holds a constant of the PAW file, so only its shift is given, from a reference in the same supercell. Our own code aligns each cell with the perfect one by its far atoms' core levels, and takes out the potential of a charged defect's images, as Kumagai and Oba's point charges (Phys. Rev. B 89, 195205) in the crystal's calculated static permittivity. Bader charges are from critic2, with the smooth valence density summed in the whole density's basins, so they can differ from all-electron ones. The warm-ups start from neutral atoms' density, which in a charged cell draws a harmless warning from VASP's mixer (BRMIX).", "definitions": "A positive shift is to a higher binding energy. It's that between two peaks of one sample, with one Fermi level, in the limit of few defects. A defect that moves the Fermi level also moves all the peaks together, which isn't counted. A charged defect's own potential is counted, with no screening by free carriers or by a nearby defect of the other sign. The initial-state part is from the Kohn–Sham core level in the ground state, and the screening part is the rest, which is negative where the electrons screen the hole better than at the reference. The final state is the one that an SCF with a closed shell reached, and there are no satellites, widths or intensities. Few atoms lie beside a dilute defect, so a shift doesn't show that its peak could be seen. A small v is a vacancy.", "lab_check": "This method missed its lab check, whose mark was a mean miss of 25%. On 36 shifts of a host's atom with one or two known bonds changed, r²SCAN's mean miss was 0.63 eV, or 56% of the measured shifts' mean size (59% in HSE06 and 52% in PBEsol). Of the 34 that were measured at 0.3 eV or more, it gave 33 the right sign and 1 almost no shift, but it gave the smaller shift of Si–H in silicon the wrong sign. All are lines of O, C, Si, Ge or As, so no metal's line was checked, and none was measured at a lone defect in a bulk crystal. They are of the same bond at a surface, at an interface or in a film, where its strain, screening and charge differ. Our shift was too large in 13 of the 14 where our defect was charged (mostly O–H), and too small in 15 of the 22 where it was neutral. On 6 shifts between two forms of a guest, mostly in heavily doped or implanted samples, r²SCAN's mean miss was 2.55 eV (89%), with every sign right. Most of that miss is from two shifts in SiO₂ between forms of opposite charge, which it made about 2.5 times too large.", "known_error": "In our tests in r²SCAN, a cell about twice as large moved 35 shifts at 16 charged defects by a mean 0.02 eV (1.5% of their mean size) and at most 0.08, and 12 shifts at 6 neutral ones by a mean 0.04 eV (6%) and at most 0.15, at a deep defect in silicon. A cutoff of 600 eV with harder PAW files for the light elements moved 20 shifts by a mean 0.01 eV (0.7%). Like atoms' core levels in the perfect cells differ by up to 0.04 eV, and mostly by under 0.01, so a shift of under 0.1 eV means little. Searching 47 defects again, with three times the random moves, found a state that was over 0.1 eV lower at 5 of their 154 stable charges (3%), all in oxides.", "notes": ["A list of an atom's neighbours stops at twelve or fourteen, and may skip mere contacts, so more atoms can lie within its range of lengths.", "Au's own line isn't given, as this defect is the reference for Au's other forms in this crystal.", "In our test on one pair of gas molecules, the frozen core of this PAW file for Mg made the Mg 2p shift 13% larger than all-electron ΔSCF's in PySCF."], "lines": [{"line": "O 1s", "atom": "O7", "which": "the O whose bonds the defect changes most, or one of several such, which is on or near a site of its own, 2.3 Å from the nearest part of the defect", "neighbours_in_r²SCAN": "5 Mg at 1.93 to 2.11 Å and 1 Au at 2.35 Å", "Bader_charge_in_r²SCAN_e": -1.56, "against": "the line of O in the perfect crystal", "shift_eV": {"r²SCAN": -1.12, "HSE06": -1.06, "PBEsol": -1.06}, "agreement_between_methods": "The three methods agree on the sign. They span 0.06 eV, or 6% of their mean size.", "parts_in_r²SCAN_eV": {"initial_state": -0.64, "screening": -0.48}, "alignment_and_images_included_in_r²SCAN_eV": -0.27, "reference_sites_in_r²SCAN": [{"neighbours": "6 Mg at 2.10 Å", "Bader_charge_e": -1.67}]}, {"line": "Mg 2p", "atom": "Mg19", "which": "of the Mg at and around the defect, the one with the largest initial-state shift, which is on or near a site of its own, 4.3 Å from the nearest part of the defect", "neighbours_in_r²SCAN": "6 O at 1.93 to 2.12 Å", "Bader_charge_in_r²SCAN_e": 1.66, "against": "the line of Mg in the perfect crystal", "shift_eV": {"r²SCAN": -0.74, "HSE06": -0.74, "PBEsol": -0.71}, "agreement_between_methods": "The three methods agree on the sign. They span 0.03 eV, or 4% of their mean size.", "parts_in_r²SCAN_eV": {"initial_state": -0.64, "screening": -0.1}, "alignment_and_images_included_in_r²SCAN_eV": -0.24, "reference_sites_in_r²SCAN": [{"neighbours": "6 O at 2.10 Å", "Bader_charge_e": 1.67}]}], "structure_in_r²SCAN": {"shape": "One Au lies on a 6-fold site of Mg, with 6 O at 2.34 to 2.35 Å and 6 Mg at 2.96 Å.", "largest_force_eV_per_Å": 0.01, "nearest_and_most_shifted_atoms": {"columns": "atom, x, y and z (Å from the defect's middle), Bader charge (e), and initial-state shift (eV; Mg 2p and O 1s) from its own site in the perfect crystal, or for one of the defect's own atoms from its reference", "rows": ["Au1 0.000 0.000 0.000 +0.24 –", "O2 -2.341 -0.001 0.001 -1.56 -0.63", "O3 0.004 -0.001 -2.341 -1.56 -0.63", "O4 2.344 -0.001 0.005 -1.56 -0.64", "O5 0.003 2.344 0.003 -1.56 -0.64", "O6 0.001 -0.001 2.346 -1.56 -0.64", "O7 0.003 -2.346 0.004 -1.56 -0.64", "Mg8 -2.089 -0.001 -2.090 +1.67 -0.27", "Mg9 0.003 2.094 -2.090 +1.67 -0.27", "Mg10 2.096 -0.001 -2.088 +1.67 -0.27", "Mg11 -2.091 -0.001 2.094 +1.67 -0.27", "Mg12 -2.091 2.094 0.002 +1.67 -0.27", "Mg13 0.004 -2.096 -2.090 +1.67 -0.28", "Mg14 -2.090 -2.096 0.002 +1.67 -0.27", "Mg15 0.001 2.093 2.096 +1.67 -0.28", "Mg16 2.095 2.094 0.004 +1.67 -0.27", "Mg17 0.007 -0.001 -4.274 +1.66 -0.64", "Mg18 -4.274 -0.001 0.000 +1.66 -0.64", "Mg19 4.278 -0.001 0.007 +1.66 -0.64", "Mg20 -0.001 -0.001 4.280 +1.66 -0.64"]}, "primitive_cell_Å": ["2.1019 -2.1019 0.0000", "-2.1019 0.0000 -2.1019", "2.1019 2.1019 0.0000"], "supercell_matrix": [[1, 4, 5], [-1, -2, 3], [3, -2, -1]], "nearest_image_Å": 12.6}, "run_times": ["r²SCAN relaxation in VASP, with core levels and a triplet's single point (160 atoms): 521 s on 16 vCPUs (AMD EPYC).", "r²SCAN relaxation of the perfect cell in VASP, with core levels and Bader charges (160 atoms): 262 s on 16 vCPUs (AMD EPYC).", "r²SCAN single point in VASP, and its Bader charges in critic2, 2 runs (160 atoms): 191 to 300 s each on 16 vCPUs (AMD EPYC).", "r²SCAN single points without a core hole and with each, in VASP, from a semilocal warm-up, 3 runs (160 atoms): 244 to 1,334 s each on 16 vCPUs (AMD EPYC, Intel Xeon).", "HSE06 single point without a core hole, in VASP, from a semilocal warm-up, 2 runs (160 atoms): 462 to 471 s each on 16 vCPUs (AMD EPYC, Intel Xeon).", "HSE06 single point with a core hole, in VASP, from a semilocal warm-up, 4 runs (160 atoms): 546 to 754 s each on 16 vCPUs (AMD EPYC).", "PBEsol single points without a core hole and with each, in VASP, from a semilocal warm-up, 3 runs (160 atoms): 115 to 170 s each on 16 vCPUs (AMD EPYC).", "PBEsol single point without a core hole, in VASP, from a semilocal warm-up (160 atoms): 59 s on 16 vCPUs (AMD EPYC)."]}